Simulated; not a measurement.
{"formula": "UPu2S5", "space_group": "Pnma", "property": "electric field gradients and quadrupole couplings", "method": {"name": "r²SCAN", "program": "dft", "known_error": "In our tests on 74 crystals, none a known magnet or with a U, 83 quadrupole couplings lay typically 10% from the measured ones, but small ones can be far off, and in four salts with nearly degenerate d orbitals Fe's Mössbauer splittings were mostly 1.6 to 3 times too large."}, "notes": ["The gradients are for atoms at rest. Vzz is the tensor's principal value of largest size. A coupling is the size of eQVzz/h, for the isotope's tabulated quadrupole moment Q (Stone, IAEA, INDC(NDS)-0833, 2021). A site's number counts its element's sites in the structure's order.", "Spin–orbit coupling is left out, which can move the gradients at and beside U and Pu. In our tests it moved some heavy elements' by next to nothing, and Bi's in Bi₂Se₃ by over half.", "The gradients are those of the magnetic state, whose order, uneven filling of the orbitals or slight distortion can give a site a gradient or an asymmetry that the structure's symmetry forbids. Where it makes a site's atoms differ, the largest is given. An NQR line leaves out the hyperfine field of that order, which would split it.", "The remaining notes are on the crystal's structure and ground state.", "A partly filled 5f shell has several states in r²SCAN, and a calculation can end in one that is up to 0.1 eV per atom above the lowest, with another gap and another ranking of the magnetic orders.", "The ground state's moments on uranium and plutonium are the spins alone, without the orbital moments that spin–orbit coupling brings. The real moments on uranium and plutonium, and their order, may be quite different, or they may vanish.", "r²SCAN puts the filled 5f levels of uranium and plutonium too high and the empty ones too low, which can close a gap, and then makes its magnetic order unreliable.", "r²SCAN can give a metal moments that are too large, or that the real one lacks, and can choose the wrong order."], "values": {"sites": {"U": {"Vzz_1e21_V_per_m2": null}, "Pu": {"Vzz_1e21_V_per_m2": null}, "S1": {"Vzz_1e21_V_per_m2": -2.08, "asymmetry": 0.55, "Vzz_axis": "along c (towards a neighbouring U)", "isotope": "33S", "quadrupole_coupling_size_MHz": 3.5, "highest_NQR_line_MHz": 1.83}, "S2": {"Vzz_1e21_V_per_m2": -2.57, "asymmetry": 0.45, "Vzz_axis": "at 20° to its shortest bond (to U)", "isotope": "33S", "quadrupole_coupling_size_MHz": 4.3, "highest_NQR_line_MHz": 2.22}, "S3": {"Vzz_1e21_V_per_m2": 2.0, "asymmetry": 0.65, "Vzz_axis": "along b", "isotope": "33S", "quadrupole_coupling_size_MHz": 3.36, "highest_NQR_line_MHz": 1.79}, "S4": {"Vzz_1e21_V_per_m2": -2.11, "asymmetry": 0.48, "Vzz_axis": "towards a neighbouring U", "isotope": "33S", "quadrupole_coupling_size_MHz": 3.53, "highest_NQR_line_MHz": 1.83}}}, "structure": {"cell": {"a": 11.801, "b": 8.042, "c": 7.437}, "sites": [["U", "4c", 0.0095, 0.25, 0.0711], ["Pu", "8d", 0.1753, 0.002, 0.528], ["S", "4c", 0.0015, 0.25, 0.4574], ["S", "4c", 0.1881, 0.25, 0.8345], ["S", "4c", 0.2856, 0.25, 0.3049], ["S", "8d", 0.0965, 0.5425, 0.1648]], "relaxed_in": "r²SCAN", "starting_structure": "a calculated one from the Materials Project"}, "ground_state": {"method": "r²SCAN", "program": "dft", "energy_above_hull_meV_per_atom": 0, "magnetic_order": "ferromagnetic"}, "notes_on_the_results": {"notes": ["In 10²¹ V/m², Vzz comes out as +13.0 (asymmetry 0.36) at U and −21.1 (asymmetry 0.18) at Pu. That isn't given as a value, since the f shell may be partly filled, and this calculation can't be relied on for which of its orbitals are filled.", "By Löwdin's projections, S1's p orbital along the axis of Vzz holds 1.53 electrons, and the two across it 1.51 each on average; S2's p orbital along the axis of Vzz holds 1.52 electrons, and the two across it 1.51 each on average; S4's p orbital along the axis of Vzz holds 1.49 electrons, and the two across it 1.49 each on average. These counts move charge from anions to cations, so they compare only between sites with like neighbours, and to about 0.03 electron. In our tests an imbalance of under 0.2 electron followed the gradient poorly.", "The remaining notes are on the crystal's structure and ground state.", "Spin–orbit coupling takes the ground state's density of states at the Fermi level from 0.34 to 0.50 per eV per atom."]}, "run_times": {"this_property": ["r²SCAN single point with electric field gradients, 2 runs (32 atoms, spin-polarised): 6.7 min (90 k-points) and 8.9 min (150 k-points) on 16 vCPUs (AMD EPYC).", "r²SCAN single point (32 atoms, 160 k-points, spin-polarised): 8.9 min on 16 vCPUs (AMD EPYC).", "Together these used 6.5 vCPU-hours."]}}